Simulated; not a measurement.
{"formula": "Y2Sc4Al3C3", "space_group": "C2/c", "property": "surface energy and work function", "of": {"face": "(1 1 0)", "terminations": ["Sc, with ScC at 0.22 Å beneath it as cut", "Sc, with C at 0.11 Å and Y at 0.32 Å beneath it as cut"]}, "method": {"name": "r²SCAN on a slab", "program": "dft", "known_error": "In our r²SCAN tests on four faces of Fe and Ni, work functions were 0.25 to 1.0 eV too low, and Fe's mean surface energy matched measurement; other magnets' are untested."}, "notes": ["The slab was started in the crystal's magnetic order, and no other was tried at the face.", "The surface stress is rough: in our test on one face of a metal, it went from 0.8 to 1.9 N/m with the mesh and the thickness.", "The slab's two sides differ, so its energy and stress are their means, and any pair of numbers is in the order of the terminations.", "The slab is bare and stoichiometric. A learned potential (PET-OMat) chose its cut and starting positions, from which r²SCAN relaxed it, with its middle held. A reconstruction may have been missed, and no other thickness was tried."], "caution": "The crystal's structure or ground state is in some doubt; see the notes after the results.", "structure": {"cell": {"a": 10.12, "b": 5.843, "c": 15.263, "beta": 102.94}, "sites": [["Y", "8f", 0.0468, 0.0824, 0.895], ["Sc", "8f", 0.1092, 0.4121, 0.0771], ["Sc", "8f", 0.2265, 0.4185, 0.4229], ["Al", "4e", 0, 0.4221, 0.25], ["Al", "8f", 0.2467, 0.1619, 0.2501], ["C", "4c", 0.25, 0.25, 0], ["C", "8f", 0.0848, 0.2544, 0.4998]], "relaxed_in": "r²SCAN", "starting_structure": "a calculated one from the Open Quantum Materials Database", "slab": {"atoms": 72, "thickness_A": 15.1, "surface_cell": {"a": 5.84, "b": 15.25, "gamma": 79.1}}}, "values": {"mean_surface_energy_J_per_m2": 1.54, "work_function_eV": [2.95, 2.85], "mean_tensile_surface_stress_averaged_over_directions_N_per_m": 0.4, "outer_atoms_move_out_from_slab_middle_A": [{"Sc": -0.04}, {"Sc": -0.06}]}, "ground_state": {"method": "r²SCAN", "program": "dft", "energy_above_hull_meV_per_atom": 69, "magnetic_order": "ferromagnetic", "kind_of_order_is_decided_in_this_method": false}, "notes_on_the_results": {"notes": ["The cut breaks 16.0 Y–Sc (3.32 to 3.42 Å), 8.0 Y–Al (3.58 to 3.65 Å), 6.9 Sc–Sc (3.03 to 3.40 Å), 5.7 Sc–Al (3.06 to 3.08 Å), 5.7 Sc–C (2.25 to 2.26 Å), 4.6 Al–Al (2.92 Å) and 3.4 Y–C (2.51 Å) bonds per nm², besides 1.1 Y–Al (3.68 Å) contacts, for the two new faces together.", "Another cut of this face gives 1.54 J/m², as the mean of its two sides.", "The remaining notes are on the crystal's structure and ground state.", "The magnetic order is undecided, since the lowest states are too close to rank with confidence. DFT often gives a metal weak moments that the real one lacks, so this one's may not be real."]}, "run_times": {"this_property": ["The learned potential PET-OMat, first guess at the structure, which DFT may not use (24 atoms): 8 s on 4 vCPUs (AMD EPYC).", "The learned potential PET-OMat, screening and relaxations of candidate slabs, 3 runs (at most 96 atoms): from 39 s (1 face) to 3.2 min (15 faces) on 16 vCPUs (AMD EPYC), summing to 4.6 min.", "r²SCAN relaxation in a fixed cell, 5 runs (spin-polarised, cell with vacuum): from 14 min (24 atoms, 49 k-points, 5 steps) to 1.7 h (72 atoms, 21 k-points, 7 steps) on 16 vCPUs (AMD EPYC), summing to 4.5 h.", "r²SCAN single point, 4 runs (24 atoms, spin-polarised): from 3.2 min (520 k-points) to 5.4 min (100 k-points, cell with vacuum) on 16 vCPUs (AMD EPYC), summing to 17 min.", "r²SCAN single point, 4 runs (72 atoms, 40 k-points, spin-polarised, cell with vacuum): 13 to 73 min each on 32 vCPUs, summing to 2.3 h.", "Together these used 152 vCPU-hours.", "These runs were for 4 cuts of its faces together."]}}